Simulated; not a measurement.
{"formula": "Mn(C4H4N2)2(SeCN)2", "space_group": "C2/m", "property": "lattice thermal conductivity", "of": {"temperature_K": 300}, "method": {"name": "the phonons' Boltzmann equation with three-phonon, four-phonon and isotope scattering but none by spins, and wave-like tunnelling between branches, on forces from r²SCAN+rVV10", "program": "The DFT code, phono3py 4.13 and FourPhonon 1.3, with our own scripts for the force constants", "known_error": "In our tests near 300 K, some in PBEsol, crystals that were too anharmonic for this method or had imaginary modes came out at 0.3 to 4 times the measured value."}, "notes": ["The forces are those of the antiferromagnetic state that was calculated, at 0 K. Heat that the spins carry is left out, and so is their scattering of phonons. That scattering would lower the lattice's part, above all where the spins are disordered. In our test at 300 K, MnF₂, MnO and MnTe, and NiO and Fe₂O₃ with a U, came out at 0.7 to 1.4 times their measured conductivities, but Cr₂O₃ at 3.4 times.", "An element's sites are numbered in the order in which the structure lists them.", "Wavevectors q are in the reciprocal axes of the conventional cell.", "The remaining notes are on the crystal's structure and ground state.", "Without a U, the gap in r²SCAN+rVV10 of a compound with moments on an open d shell can be several times too narrow.", "r²SCAN+rVV10 can choose the wrong magnetic order, or give one to a crystal that really has none."], "caution": "Some of these results are doubtful; see the notes after them.", "values": {"conductivity_W_per_m_K": null}, "structure": {"cell": {"a": 10.308, "b": 10.465, "c": 6.937, "beta": 116.27}, "sites": [["Mn", "2a", 0, 0, 0], ["C", "4i", 0.2017, 0, 0.5041], ["C", "8j", 0.1186, 0.2329, 0.839], ["C", "8j", 0.2113, 0.3257, 0.829], ["N", "4i", 0.0956, 0, 0.3402], ["N", "8j", 0.157, 0.1568, 0.01], ["H", "8j", 0.0119, 0.2187, 0.7079], ["H", "8j", 0.1785, 0.3861, 0.6883], ["Se", "4i", 0.3677, 0, 0.7403]], "relaxed_in": "r²SCAN+rVV10", "starting_structure": "a measured one from the Crystallography Open Database"}, "ground_state": {"method": "r²SCAN+rVV10", "program": "dft", "energy_above_hull_meV_per_atom": 265, "magnetic_order": "antiferromagnetic"}, "notes_on_the_results": {"notes": ["The conductivity isn't settled, since the calculation gives its phonons a mean width of 34.1% of their frequencies, counting none as over 100%, which is too wide for the method, whose limit is 8%. That width may be the method's error, since the crystal has stiff bonds, with phonons up to 3193 cm⁻¹, and where such bonds swing, as in a molecular ion, this method can overstate four-phonon scattering. Without four-phonon scattering, whose calculated rates are unsure once they are so high, the mean width would be 6.4%. The fitted force constants give no imaginary phonon.", "Much of the heat would pass by tunnelling between modes, which this method overestimates in a crystal of weakly bound layers, chains or molecules. The solution itself came to 1.17 W/(m K), as a mean over directions. That and the figures below may be far off, and count as no values. In our tests, crystals that were too anharmonic mostly came out at 0.4 to 0.9 times their measured conductivities, but CuI at 4 times. The force constants were fitted to the forces in 36 randomly displaced supercells, with Born charges found by perturbation theory with PBEsol+U, on the crystal as relaxed in that, with a U of 3.9 eV on Mn.", "By direction, the solution came to 0.91 W/(m K) along a, 0.94 along b and 1.09 along c, and its principal values are 0.63, 0.94 and 1.94. The lowest lies 27° from a. The lowest isn't settled, since much of it is tunnelling between modes, which this method overestimates across weakly bound layers or chains.", "The heat capacity is 1.53 MJ/(m³ K). In displacements as large as classical thermal motion's, the cubic forces are 14% of the harmonic ones. The strongest bonds set that figure, which says little of a loosely held atom. Over all the modes, most of which carry little heat, the phonons' widths are on average 34.1% of their frequencies, and would be 6.4% without four-phonon scattering. Four-phonon collisions make 52% of the scattering of those that carry the heat.", "Half of the heat is carried by phonons below 74 cm⁻¹, and nine tenths below 217, in a spectrum that reaches 3193 and whose widest gap runs from 2089 to 3171. Half is carried by free paths of over 0.67 nm, in modes that hold 4.2% of the heat capacity. Half is carried by phonons that are faster than 1.8 km/s, and half by those that live longer than 0.37 ps. These medians follow whichever modes still carry the heat, so more scattering can raise them.", "By frequency, in steps of 25 cm⁻¹ from zero, the shares of the heat are 15, 22, 15, 7, 5, 6, 3, 12, 9 and 2%, with 5% above 250. By branch, counted from the lowest at each wavevector, the first 6 carry 13, 9, 5, 9, 6 and 5%, and the other 75 together 54%.", "These are the 8 modes with the largest shares of the heat on this mesh of 350 wavevectors, each with its number of equivalent wavevectors, its frequency, speed and lifetime, and their joint share: branch 1 at q = (0, 1/5, 0), ×2, 2 cm⁻¹, 3.3 km/s, 3.9 ps, 4.1%; branch 1 at q = (0, 0, 1/7), ×2, 3 cm⁻¹, 4.7 km/s, 1.5 ps, 3.5%; branch 5 at q = (2/5, 1/5, −4/7), ×4, 51 cm⁻¹, 3.4 km/s, 1.4 ps, 2.0%; branch 4 at q = (0, 0, 1/7), ×2, 28 cm⁻¹, 3.4 km/s, 1.5 ps, 1.9%; branch 3 at q = (2/5, 3/5, 0), ×4, 39 cm⁻¹, 3.4 km/s, 1.0 ps, 1.4%; branch 2 at q = (2/5, 0, −1/7), ×2, 27 cm⁻¹, 2.3 km/s, 2.4 ps, 1.0%; branch 2 at q = (1/5, 0, −1/7), ×2, 15 cm⁻¹, 2.0 km/s, 2.3 ps, 1.0%; branch 2 at q = (0, 0, 1/7), ×2, 15 cm⁻¹, 2.0 km/s, 2.2 ps, 0.9%. The modes nearest Γ also stand for the longer waves that the mesh misses, so their shares, and those of the lowest frequencies, depend on the mesh. The four-phonon rates are sampled at random, so the lifetime and share of a mode that is scattered mostly that way can be far off.", "It would be 32% higher without four-phonon scattering, the same with one isotope of each element, and the same by relaxation times, which treat every collision as resisting the flow. Tunnelling between modes gives 89% of it, or 1.0 W/(m K), which is left out of the shares of the heat above. In grains of 100 nm, whose walls scatter every phonon, it is 1.17 W/(m K), or 100% as much. That includes 1.0 W/(m K) of tunnelling, which was calculated again with the walls' scattering added to the modes' widths. Of the heat in those grains, tunnelling aside, half is carried below 74 cm⁻¹ and nine tenths below 217, and the lowest three branches carry 26%. Tunnelling isn't calculated again for the mean values without four-phonon scattering and with one isotope of each element, but is held at 1.0 W/(m K).", "By the fitted force constants, the lowest optical mode at Γ is 23 cm⁻¹, moving the atoms mostly along b, with 80% of its kinetic energy on Se and 15% on C; and the lowest mode of the waves that double the cell, at q = (0, 0, 1/2), is 20 cm⁻¹, moving the atoms mostly along b, with 46% of its kinetic energy on Se, 24% on C (12% on C3 and 12% on C2) and 19% on N (13% on N2). Under 40 cm⁻¹ the fit can be off by tens of cm⁻¹, and can hide a weak instability. A mode can be low because its atoms are heavy, so these shares needn't show which atom is held most loosely.", "At 300 K its phonons are strongly damped. Heat then also shifts their frequencies, which is left out, and can change the value by a third or more. The widths and the four-phonon share may be too high, and the conductivity too low, since the crystal has stiff bonds, with phonons up to 3193 cm⁻¹, and where such bonds swing, as in a molecular ion, this method can overstate four-phonon scattering. Hydrogen's zero-point motion is large, and its effect on the force constants is left out. In our test, r²SCAN gave LiH 1.5 times its measured conductivity, and NaH 3 times a pressed pellet's.", "In its harmonic spectrum, by frozen waves, a mode at Γ or on the zone's boundary is too soft, beside the calculation's noise, to be sure of its frequency or that it's real.", "The remaining notes are on the crystal's structure and ground state.", "Its volume ends 5% smaller than in the measured structure from which it began. The calculation leaves out thermal and zero-point expansion."]}, "run_times": {"this_property": ["Drawing of randomly displaced supercells: 5 s on 4 vCPUs (AMD EPYC).", "r²SCAN+rVV10 single point, 40 runs (spin-polarised): from 25 s (216 atoms, 2 k-points) to 2.5 min (270 atoms, 2×2×2 k-mesh) on 16 vCPUs (AMD EPYC), summing to 38 min.", "PBEsol+U single point (54 atoms, 18 k-points, spin-polarised): 10 s on 16 vCPUs (AMD EPYC).", "PBEsol+U relaxation, 3 runs (54 atoms, spin-polarised): from 16 s (18 k-points, 2 steps) to 46 s (18 k-points, 13 steps) on 16 vCPUs (AMD EPYC), summing to 92 s.", "PBEsol+U single point with band energies, 2 runs (54 atoms, 60 k-points, spin-polarised): 43 s (bands at 44 k-points) and 49 s (bands at 58 k-points) on 16 vCPUs (AMD EPYC).", "PBEsol+U DFPT permittivity and Born charges with their ground state (54 atoms, 24 k-points, further k-points of its own for the field's response, spin-polarised): 70 s on 16 vCPUs (AMD EPYC).", "phono3py and FourPhonon, phonon Boltzmann transport with three-phonon scattering and randomly sampled four-phonon processes, after a fit of force constants to given forces (27 atoms, 350 three-phonon q-points): 24 min on 16 vCPUs (AMD EPYC).", "Together these used 18 vCPU-hours."]}}